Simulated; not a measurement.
{"formula": "Sr3FeSbO7", "space_group": "I4mm", "property": "electric field gradients and quadrupole couplings", "method": {"name": "r²SCAN+U (U = 2.5 eV on Fe)", "program": "dft", "known_error": "In our tests on 74 crystals, none a known magnet or with a U, 83 quadrupole couplings lay typically 10% from the measured ones, but small ones can be far off, and in four salts with nearly degenerate d orbitals Fe's Mössbauer splittings were mostly 1.6 to 3 times too large."}, "notes": ["The gradients are for atoms at rest. Vzz is the tensor's principal value of largest size. A coupling is the size of eQVzz/h, for the isotope's tabulated quadrupole moment Q (Stone, IAEA, INDC(NDS)-0833, 2021). A site's number counts its element's sites in the structure's order.", "Spin–orbit coupling is left out, which can move the gradients at and beside Sb. In our tests it moved some heavy elements' by next to nothing, and Bi's in Bi₂Se₃ by over half.", "The gradients are those of the magnetic state, whose order, uneven filling of the orbitals or slight distortion can give a site a gradient or an asymmetry that the structure's symmetry forbids. Where it makes a site's atoms differ, the largest is given. An NQR line leaves out the hyperfine field of that order, which would split it.", "The remaining notes are on the crystal's structure and ground state.", "In our tests on oxides, the gap in r²SCAN with a U missed measured ones by 0.5 eV on average, and was about as often too wide as too narrow.", "r²SCAN+U can choose the wrong magnetic order, or give one to a crystal that really has none."], "values": {"sites": {"Sr1": {"Vzz_1e21_V_per_m2": -0.53, "asymmetry": 0.01, "isotope": "87Sr", "quadrupole_coupling_size_MHz": 3.94, "highest_NQR_line_MHz": 0.656}, "Sr2": {"Vzz_1e21_V_per_m2": 3.65, "asymmetry": 0.0, "isotope": "87Sr", "quadrupole_coupling_size_MHz": 26.9, "highest_NQR_line_MHz": 4.49}, "Sr3": {"Vzz_1e21_V_per_m2": -8.05, "asymmetry": 0.0, "isotope": "87Sr", "quadrupole_coupling_size_MHz": 59.4, "highest_NQR_line_MHz": 9.89}, "Fe": {"Vzz_1e21_V_per_m2": 5.99, "asymmetry": 0.0}, "Sb": {"Vzz_1e21_V_per_m2": -18.7, "asymmetry": 0.0, "Vzz_axis": "along c (towards a neighbouring O)", "isotope": "121Sb", "quadrupole_coupling_size_MHz": 246, "highest_NQR_line_MHz": 73.7}, "O1": {"Vzz_1e21_V_per_m2": 0.92, "asymmetry": 0.0, "isotope": "17O", "quadrupole_coupling_size_MHz": 0.567, "highest_NQR_line_MHz": 0.17}, "O2": {"Vzz_1e21_V_per_m2": 11.0, "asymmetry": 0.0, "isotope": "17O", "quadrupole_coupling_size_MHz": 6.82, "highest_NQR_line_MHz": 2.05}, "O3": {"Vzz_1e21_V_per_m2": 8.98, "asymmetry": 0.0, "isotope": "17O", "quadrupole_coupling_size_MHz": 5.56, "highest_NQR_line_MHz": 1.67}, "O4": {"Vzz_1e21_V_per_m2": 4.86, "asymmetry": 0.37, "isotope": "17O", "quadrupole_coupling_size_MHz": 3.01, "highest_NQR_line_MHz": 0.879}, "O5": {"Vzz_1e21_V_per_m2": 11.7, "asymmetry": 0.08, "isotope": "17O", "quadrupole_coupling_size_MHz": 7.25, "highest_NQR_line_MHz": 2.17}}}, "structure": {"cell": {"a": 3.942, "c": 21.156}, "sites": [["Sr", "2a", 0, 0, 0], ["Sr", "2a", 0, 0, 0.1647], ["Sr", "2a", 0, 0, 0.3718], ["Fe", "2a", 0, 0, 0.5752], ["Sb", "2a", 0, 0, 0.7806], ["O", "2a", 0, 0, 0.4826], ["O", "2a", 0, 0, 0.6905], ["O", "2a", 0, 0, 0.8748], ["O", "4b", 0, 0.5, 0.085], ["O", "4b", 0, 0.5, 0.2858]], "relaxed_in": "r²SCAN+U (U = 2.5 eV on Fe)", "starting_structure": "a calculated one, made by putting other elements into a structure from the Materials Project or the Crystallography Open Database and relaxing it with the learned potential PET-OMat"}, "ground_state": {"method": "r²SCAN+U", "program": "dft", "energy_above_hull_meV_per_atom": 36, "magnetic_order": "antiferromagnetic"}, "notes_on_the_results": {"notes": ["By Löwdin's projections, Sb's p orbital along the axis of Vzz holds 0.61 electrons, and the two across it 0.58 each on average. These counts move charge from anions to cations, so they compare only between sites with like neighbours, and to about 0.03 electron. In our tests an imbalance of under 0.2 electron followed the gradient poorly."]}, "run_times": {"this_property": ["r²SCAN+U single point with electric field gradients (24 atoms, 128 k-points, spin-polarised): 61 s on 16 vCPUs (AMD EPYC).", "r²SCAN+U single point (24 atoms, 128 k-points, spin-polarised): 72 s on 16 vCPUs (AMD EPYC).", "Together these used 35 vCPU-minutes."]}}